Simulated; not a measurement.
{"formula": "Ba2AuGa", "space_group": "P2_1/m", "property": "plasma frequency and Fermi velocity", "method": {"name": "r²SCAN", "program": "The DFT code and BoltzTraP2 26.3.1", "known_error": "In our tests on 28 metals, its plasma frequencies missed the measured ones by 13% in the median and were mostly too high, most of all in the magnets Fe and FeSn, at 1.7 and 2.6 times the measured."}, "notes": ["BoltzTraP2 interpolated the bands from 4424 irreducible k-points. The sums over the Fermi surface are at 300 K, without spin–orbit coupling. The plasma frequency is Drude's, unscreened. All electrons are taken to have one mean free path λ, which isn't calculated. Correlations that make electrons heavier are left out."], "structure": {"cell": {"a": 6.195, "b": 4.8, "c": 9.462, "beta": 102.16}, "sites": [["Ba", "2e", 0.2201, 0.25, 0.4224], ["Ba", "2e", 0.7207, 0.25, 0.9328], ["Au", "2e", 0.6721, 0.25, 0.2769], ["Ga", "2e", 0.1803, 0.25, 0.7703]], "relaxed_in": "r²SCAN", "starting_structure": "a calculated one from the Alexandria database"}, "values": {"plasma_frequency_eV": 1.73, "rms_fermi_velocity_1e5_m_per_s": 2.93, "resistivity_times_mean_free_path_1e-16_ohm_m2": 53.6, "lowest_plasma_frequency_eV": 1.06, "highest_plasma_frequency_eV": 2.45, "resistivity_times_mean_free_path_along_best_axis_1e-16_ohm_m2": 29.4, "resistivity_times_mean_free_path_along_worst_axis_1e-16_ohm_m2": 112}, "ground_state": {"method": "r²SCAN", "program": "dft", "energy_above_hull_meV_per_atom": 43, "magnetic_order": "none"}, "notes_on_the_results": {"notes": ["The plasma frequency is 2.45 eV along b, 1.38 at 16° from [101] and 1.06 at 8° from [10−1], with a root mean square of 1.73. On their own k-mesh, these sums have 0.46 states per eV and atom at the Fermi level.", "The resistivity times λ is 29.4 × 10⁻¹⁶ Ω m² along b, 76.7 at 16° from [101] and 112 at 8° from [10−1], with a harmonic mean of 53.6."]}, "run_times": {"this_property": ["r²SCAN single point with band energies, 11 runs (8 atoms, 168 k-points): from 5 s (bands at 84 k-points) to 2.0 min (bands at 1,475 k-points) on 16 vCPUs, summing to 5.3 min.", "BoltzTraP2, band interpolation and Boltzmann transport, 4 runs (8 atoms, 8 bands): from 2 s (84 irreducible k-points) to 12 s (1,554 irreducible k-points) on 4 vCPUs (AMD EPYC), summing to 21 s.", "BoltzTraP2, band interpolation and Boltzmann transport (8 atoms, 8 bands, 4,424 irreducible k-points): 59 s on 32 vCPUs (AMD EPYC).", "Together these used 2.0 vCPU-hours."]}}